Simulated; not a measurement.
{"formula": "SrMnFeC2", "space_group": "I-4m2", "property": "magnetic moments under pressure", "method": {"name": "r²SCAN, from cells of slightly less and more volume with the shape and atoms relaxed, at 0 K", "program": "dft", "known_error": "In our tests of r²SCAN on three strongly magnetic metals, the net moment's fall with pressure was within 12% of the measured one in two of them, but three times too small in YFe₂, and in 29 crystals whose d ln m/d ln V was 1 or more, another meta-GGA found no magnetic order in half, and typically differed by a factor of two in the rest."}, "notes": ["The remaining notes are on the crystal's structure and ground state.", "r²SCAN puts the magnetic metals Cr, Fe and Co too low in energy beside many of their compounds, so one that has been made can seem unstable, most of all where that element is among its competing phases.", "r²SCAN can give a metal moments that are too large, or that the real one lacks, and can choose the wrong order."], "structure": {"cell": {"a": 3.589, "c": 10.497}, "sites": [["Sr", "2a", 0, 0, 0], ["Mn", "2c", 0, 0.5, 0.25], ["Fe", "2d", 0, 0.5, 0.75], ["C", "4e", 0, 0, 0.3242]], "relaxed_in": "r²SCAN", "starting_structure": "a calculated one from the Alexandria database"}, "values": {"log_moment_slope_with_log_volume": 1.65, "hydrostatic_bulk_modulus_GPa": 94.0}, "ground_state": {"method": "r²SCAN", "program": "dft", "energy_above_hull_meV_per_atom": 105, "magnetic_order": "ferrimagnetic"}, "notes_on_the_results": {"notes": ["With 2% less and more volume (steps of 0.02 in ln V), and the shape and atoms relaxed, in the same magnetic order, the pressure changes by +1.95 and −1.81 GPa, which is a bulk modulus of 94.0 GPa. Each 1% of volume changes a by 0.28% and c by 0.43%.", "The integral of the spin density's size, which is 0.94 μB per atom, changes by −3.41% when squeezed and by +3.18% when stretched, so d ln m/d ln V is 1.65. The net moment changes by +0.019 and −0.010 μB per formula unit."]}, "run_times": {"this_property": ["r²SCAN relaxation in a fixed cell, 7 runs (5 atoms, 1,600 k-points, spin-polarised): from 13 s to 19 s (both of those: 3 steps) on 16 vCPUs (AMD EPYC), summing to 1.8 min."]}}